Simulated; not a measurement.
{"formula": "Y3Cu4Si2", "space_group": "P-62m", "property": "Bader charges", "method": {"name": "r²SCAN, with Bader's analysis of the density", "program": "our DFT code", "known_error": "In our tests on over 100 crystals, our DFT code's and VASP's mean charges of an element differed by 0.01 e in the median, and by about 0.3 e at most, in perchlorates, where our DFT code's match a calculation with all the electrons."}, "notes": ["Sites are numbered by element in the order of the structure's list, and are given only where an element's atoms differ by 0.05 e or more.", "A Bader charge is not an oxidation state: in a salt it's usually smaller, and in an alloy it also counts how the atoms share the space.", "Our own script averages the atoms' charges, and gives any maximum of the density on a bond between two like atoms of a non-metal or metalloid to those atoms.", "Electrons between the atoms, as in an electride, count as an atom's unless the density has a maximum there."], "structure": {"cell": {"a": 6.734, "c": 4.103}, "sites": [["Y", "3f", 0.408, 0, 0], ["Cu", "1a", 0, 0, 0], ["Cu", "3g", 0.7598, 0, 0.5], ["Si", "2d", "1/3", "2/3", 0.5]], "relaxed_in": "r²SCAN", "starting_structure": "a calculated one from the Alexandria database"}, "values": {"mean_charges_e": {"Y": 1.63, "Cu": -0.51, "Si": -1.43}, "charges_of_unlike_sites_e": {"Cu1": -0.69, "Cu2": -0.44}, "mean_basin_volumes_Å3": {"Y": 15.1, "Cu": 17.1, "Si": 23.7}}, "ground_state": {"method": "r²SCAN", "program": "our DFT code", "energy_above_hull_meV_per_atom": 81, "magnetic_order": "none"}, "notes_on_the_results": {"notes": ["The remaining notes are on the crystal's structure and ground state.", "Another structure of this formula, one from Alexandria in space group C2/m, lies 55 meV per atom below the crystal."]}, "run_times": {"this_property": ["Our DFT code, r²SCAN single point with Bader charges (9 atoms, 768 k-points): 52 s on 4 vCPUs (Intel Xeon)."]}}